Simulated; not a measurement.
{"formula": "Y2CuAg", "space_group": "P4/mmm", "property": "plasma frequency and Fermi velocity", "method": {"name": "r²SCAN", "program": "The DFT code and BoltzTraP2 26.3.1", "known_error": "In our tests on 28 metals, its plasma frequencies missed the measured ones by 13% in the median and were mostly too high, most of all in the magnets Fe and FeSn, at 1.7 and 2.6 times the measured."}, "notes": ["BoltzTraP2 interpolated the bands from 231 irreducible k-points. The sums over the Fermi surface are at 300 K, without spin–orbit coupling. The plasma frequency is Drude's, unscreened. All electrons are taken to have one mean free path λ, which isn't calculated. Correlations that make electrons heavier are left out."], "caution": "The crystal's structure or ground state is in some doubt; see the notes after the results.", "values": {"plasma_frequency_eV": 5.08, "rms_fermi_velocity_1e5_m_per_s": 6.33, "resistivity_times_mean_free_path_1e-16_ohm_m2": 12.4, "lowest_plasma_frequency_eV": 5.03, "highest_plasma_frequency_eV": 5.18, "resistivity_times_mean_free_path_along_best_axis_1e-16_ohm_m2": 11.6, "resistivity_times_mean_free_path_along_worst_axis_1e-16_ohm_m2": 12.8}, "structure": {"cell": {"a": 5.02, "c": 3.554}, "sites": [["Y", "2e", 0, 0.5, 0.5], ["Cu", "1a", 0, 0, 0], ["Ag", "1c", 0.5, 0.5, 0]], "relaxed_in": "r²SCAN", "starting_structure": "a calculated one from the Alexandria database"}, "ground_state": {"method": "r²SCAN", "program": "dft", "energy_above_hull_meV_per_atom": 29, "magnetic_order": "none"}, "notes_on_the_results": {"notes": ["The plasma frequency is 5.03 eV in the ab plane and 5.18 along c, with a root mean square of 5.08. On their own k-mesh, these sums have 0.55 states per eV and atom at the Fermi level.", "The resistivity times λ is 12.8 × 10⁻¹⁶ Ω m² in the ab plane and 11.6 along c, with a harmonic mean of 12.4.", "The remaining notes are on the crystal's structure and ground state.", "Another structure of this formula, one built by analogy with a form of Tb₂CuAg, in space group P4/mmm too but with its atoms arranged differently, lies 18 meV per atom below the crystal."]}, "run_times": {"this_property": ["r²SCAN single point with band energies, 3 runs (4 atoms, 504 k-points): from 12 s (bands at 90 k-points) to 20 s (bands at 320 k-points) on 4 vCPUs (Intel Xeon), summing to 46 s.", "BoltzTraP2, band interpolation and Boltzmann transport, 2 runs (4 atoms, 4 bands): 7 s (90 irreducible k-points) and 7 s (231 irreducible k-points) on 4 vCPUs (Intel Xeon).", "Together these used 4.0 vCPU-minutes."]}}